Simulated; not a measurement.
{"formula": "GeTe", "space_group": "R3m", "property": "point defect", "of": {"defect": "Te on Ge's site"}, "method": {"name": "DD-RSH-CAM supercell at one k-point, with the atoms relaxed from where r²SCAN+rVV10 left them after a search in PBEsol, and corrected for its size, with r²SCAN+rVV10's changes of energy in a larger supercell of 100 atoms", "program": "VASP 6.6.1, with our DFT code for the band gap and the permittivities, our DFT code for the step to the valence-band top and the gap's change on relaxing, and pydefect 0.10.1 for the correction", "known_error": "This sort of defect wasn't checked systematically, but donors' levels deeper than 0.1 eV were 0.4 eV from measured ones on average, and anion vacancies' 0.2 eV; those tests had no larger supercell and no relaxation in the hybrid. Any check of this hybrid's levels against measurement, here or in the notes, used r²SCAN's step from the supercell's highest filled level to the valence-band top. None was repeated with the hybrid's own step, which is used here. That step is calculated in our DFT code, and is taken to be the same in VASP. VASP's relaxation of the perfect crystal in the hybrid isn't borne out by our DFT code, in which it raises the energy by 0.4 meV per atom, so its effect on the band edges is unsure."}, "notes": ["Charges from +2 to 0 were calculated, in a supercell of 50 atoms whose images lie 10.8 Å apart. There, at one mean-value k-point, away from Γ, VASP relaxed eleven defect structures with PBEsol, and then, with r²SCAN+rVV10, the best at each charge that the defect held. A relaxation stops, often at its first step in the second functional, once it is predicted to gain under 4 meV more in the first or 8 meV in the second, and that gain is counted. One that runs out of steps may have up to 50 meV left. The size correction (after Kumagai and Oba) uses a static permittivity of 39 to 104 by axis.", "Only the nearest neighbours are listed, so longer bonds may be left out.", "The remaining notes are on the crystal's structure and ground state.", "A real form can lie above another if it is made at high pressure or temperature. DFT can also misrank two forms, as r²SCAN puts rutile above anatase, and hcp Co above bcc.", "Without spin–orbit coupling, a narrow gap in r²SCAN+rVV10 of a compound of Sb, Te, Hg or Tl can be too wide as well as too narrow."], "caution": "Some of these results are doubtful; see the notes after them.", "structure": {"cell": {"a": 4.172, "c": 10.81}, "sites": [["Ge", "3a", 0, 0, 0], ["Te", "3a", 0, 0, 0.4677]], "relaxed_in": "r²SCAN+rVV10", "starting_structure": "a calculated one from the Materials Project"}, "values": {"host_band_gap_eV": 0.56, "stable_charges": [2, 0], "further_charges_may_be_stable": true, "transition_levels": [{"charges": "+2/0", "above_valence_band_eV": 0.14, "below_conduction_band_eV": 0.43}]}, "ground_state": {"method": "r²SCAN+rVV10", "program": "our DFT code", "energy_above_hull_meV_per_atom": 24, "magnetic_order": "none"}, "notes_on_the_results": {"notes": ["VASP then relaxed the perfect cell and three of the defect's structures in DD-RSH-CAM, on the same lattice but without dispersion forces. The perfect cell's atoms moved by up to 0.01 Å, which gained 0.01 eV, and the defect's structures were given the same moves beforehand. The valence-band top is the perfect cell's highest level, moved by DD-RSH-CAM's own step from its k-point to the true top, and the gap of 0.6 eV is DD-RSH-CAM's by our DFT code. These values leave out spin–orbit coupling, which narrows the ground state's gap by 0.08 eV. The step from the perfect cell's highest filled level to the valence-band top is 0.46 eV, by two DD-RSH-CAM runs in our DFT code: the relaxed perfect supercell at its one k-point, and the crystal's own cell on a k-mesh, with its atoms given that part of the supercell's moves which keeps the crystal's symmetry. Having only one k-point shifts that level, usually downwards through the exact exchange, and counting the step from it cancels that error. DD-RSH-CAM's share of exact exchange falls from 100% at short range to 3% at long range, which is the inverse of the crystal's electronic permittivity, and is half way between at 0.4 Å.", "With r²SCAN+rVV10, VASP also relaxed the states that are stable or nearly so in a larger supercell, of 100 atoms whose images lie 14.0 Å apart, and corrected them likewise. That changed their energies by 0.00 eV at +2, +0.09 eV at +1 and +0.17 eV at 0. DD-RSH-CAM wasn't run in that cell, and its energies at those charges are given the same changes.", "As the Fermi level rises through the gap, the defect's charge goes from +2 to 0. (+2/0) lies 0.14 eV above the valence-band top and 0.43 eV below the conduction-band bottom. It takes more than one electron at once, but there the charge +1 lies 0.02 eV higher, so near that a negative U isn't shown. No negative state was found to be stable in the gap.", "Counting from the valence-band top, the study from r²SCAN+rVV10's energies, in HSE06's gap of 0.7 eV, has (+2/+1) at 0.21 eV; (+1/0) at 0.21 eV. That puts (+2/+1) 0.52 eV and (+1/0) 0.52 eV below HSE06's conduction-band bottom.", "At a charge of +2, it has 6 Te at 2.87 to 3.28 Å, where Ge had 6 Te at 2.81 to 3.24 Å. At a charge of 0, it has 6 Te at 3.00 to 3.31 Å, where Ge had 6 Te at 2.81 to 3.24 Å.", "The defect's own relaxation in DD-RSH-CAM gained 0.01 eV at +2, 0.01 eV at +1 and 0.02 eV at 0.", "The following capture's numbers are only for information, and aren't settled, since one of its two states isn't counted as stable. At a charge of +2 the defect can capture an electron from the conduction-band bottom, which frees 0.41 eV. The atoms then move, by 4.0 amu^½ Å in mass-weighted distance, and give 0.25 eV to phonons, so the emission peaks at 0.15 eV. Of that relaxation, 0.03 eV is the correction for the cell's size, mostly for the ions' polarisation beyond it. The motion and its forces are only those within the cell. By the forces that set off that motion, the phonons' mean energy is 12 meV, and so the Huang–Rhys factor is 22. That makes the band 0.13 eV wide at half its height in the cold, and 0.27 eV at 300 K. The two states' parabolas cross 0.02 eV up, which is the classical barrier to capture without light. Any error in DD-RSH-CAM's gap passes into these energies. This capture is at the level (+2/+1), 0.16 eV above the valence-band top and 0.41 eV below the conduction-band bottom. That isn't among the levels above, since the state at a charge of +1 misses being stable by 0.02 eV where it comes nearest. In that state, with one unpaired electron and 56% of the atoms' spin on two Te, it has 6 Te at 2.97 to 3.26 Å, where Ge had 6 Te at 2.81 to 3.24 Å.", "No run was made at a negative charge, since the search stops where PBEsol shows no level of the defect's own for more electrons, so such a state isn't ruled out. That near the valence-band top, and at so high a charge, (+2/0) may not lie in the gap at all, given the error of the correction for the cell's size.", "The remaining notes are on the crystal's structure and ground state.", "The crystal lies 24 meV per atom above another structure of this formula, one from Alexandria in space group R-3m, whose strongest bonds, judged by their lengths, form layers."]}, "run_times": {"this_property": ["Our DFT code, r²SCAN DFPT permittivity and Born charges with their ground state (2 atoms, 9×9×9 k-mesh, 18×18×18 k-mesh for the density and further k-points of its own for the field's response): 2.1 min on 4 vCPUs (Intel Xeon 6975P-C).", "Our DFT code, RPA@r²SCAN dielectric matrix at one q-point with its ground state (2 atoms, 2×2×2 k-mesh, 488 empty bands, 150 eV screening cutoff): 3 s on 4 vCPUs (AMD EPYC).", "Our DFT code, DD-RSH-CAM single point (2 atoms, 7×7×7 k-mesh): 14 s on 16 vCPUs (AMD EPYC).", "Our DFT code, DD-RSH-CAM's screened stand-in single point with band energies (2 atoms, 7×7×7 k-mesh, bands at 8 k-points): 44 s on 16 vCPUs (AMD EPYC).", "Our DFT code, r²SCAN single point, 2 runs (2 atoms): 4 s (9×9×9 k-mesh) and 7 s (196 k-points) on 4 vCPUs (Intel Xeon).", "Our DFT code, r²SCAN single point with band energies, 4 runs (2 atoms): from 4 s (432 k-points, bands at 45 k-points) to 12 s (432 k-points, bands at 249 k-points) on 4 vCPUs, summing to 24 s.", "Our DFT code, HSE06 single point with band energies (2 atoms, 7×7×7 k-mesh, bands at 8 k-points): 24 s on 16 vCPUs (AMD EPYC).", "Our DFT code, r²SCAN DFPT Γ-point phonons, permittivity and Born charges with their ground state (2 atoms, 9×9×9 k-mesh, 18×18×18 k-mesh for the density and further k-points of its own for the field's response): 2.0 min on 4 vCPUs (AMD EPYC).", "pydefect, finite-size charge corrections, 12 runs: 2 to 3 s each on 4 vCPUs, summing to 29 s.", "Our DFT code, DD-RSH-CAM single point of the perfect supercell for the step to the valence-band top (50 atoms, 1 k-point): 38 s on 16 vCPUs (Intel Xeon).", "Our DFT code, DD-RSH-CAM single point with band edges, on the relaxed atoms, for the step to the valence-band top (2 atoms, 448 k-points): 31 s on 16 vCPUs (Intel Xeon).", "Our DFT code, DD-RSH-CAM single point with band edges for the step to the valence-band top (2 atoms, 448 k-points): 35 s on 16 vCPUs (Intel Xeon).", "Its runs, timed or not, include those on the perfect crystal, and the semilocal search for the defect's structures."]}}